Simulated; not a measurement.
{"formula": "BaAuSn3", "space_group": "I4mm", "property": "Bader charges", "method": {"name": "r²SCAN, with Bader's analysis of the density", "program": "our DFT code", "known_error": "In our tests on over 100 crystals, our DFT code's and VASP's mean charges of an element differed by 0.01 e in the median, and by about 0.3 e at most, in perchlorates, where our DFT code's match a calculation with all the electrons."}, "notes": ["Sites are numbered by element in the order of the structure's list, and are given only where an element's atoms differ by 0.05 e or more.", "A Bader charge is not an oxidation state: in a salt it's usually smaller, and in an alloy it also counts how the atoms share the space.", "Our own script averages the atoms' charges, and gives any maximum of the density on a bond between two like atoms of a non-metal or metalloid to those atoms.", "Electrons between the atoms, as in an electride, count as an atom's unless the density has a maximum there.", "The values leave out spin–orbit coupling."], "structure": {"cell": {"a": 5.059, "c": 11.176}, "sites": [["Ba", "2a", 0, 0, 0], ["Au", "2a", 0, 0, 0.355], ["Sn", "2a", 0, 0, 0.5995], ["Sn", "4b", 0, 0.5, 0.2482]], "relaxed_in": "r²SCAN", "starting_structure": "a measured one from the Crystallography Open Database"}, "values": {"mean_charges_e": {"Ba": 1.31, "Au": -1.04, "Sn": -0.09}, "charges_of_unlike_sites_e": {"Sn1": -0.25, "Sn2": -0.01}, "mean_basin_volumes_Å3": {"Ba": 28.6, "Au": 28.9, "Sn": 28.5}}, "ground_state": {"method": "r²SCAN", "program": "our DFT code", "energy_above_hull_meV_per_atom": 0, "magnetic_order": "none"}, "run_times": {"this_property": ["Our DFT code, r²SCAN single point with Bader charges (5 atoms, 600 k-points): 17 s on 4 vCPUs (Intel Xeon)."]}}